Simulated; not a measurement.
{"formula": "Ge3N4", "space_group": "P31c", "property": "effective masses", "method": {"name": "r²SCAN without spin–orbit coupling or phonons, as the bare bands' conductivity masses, averaged over each edge's carriers at 300 K", "program": "The DFT code and BoltzTraP2 26.3.1", "known_error": "In our tests against HSE06 with spin–orbit coupling, r²SCAN's mean masses were 8% off for the electrons of 12 semiconductors and 13% off for the holes of nine, which were mostly too light."}, "notes": ["A carrier's mass is the harmonic mean over directions.", "The distance to the next band is the least at one k-point, among the states within 0.1 eV of the edge.", "The remaining notes are on the crystal's structure and ground state.", "The gap in r²SCAN is typically 20 to 30% too narrow, by our tests."], "values": {"electron_mass_mₑ": 0.27, "electron_masses_by_direction_mₑ": {"in the ab plane": 0.27, "along c": 0.26}, "electron_density_of_states_mass_mₑ": 0.26, "effective_density_of_conduction_states_at_300_K_per_cm3": 3.4e+18, "conduction_bottom_at": "Γ", "distance_to_the_next_conduction_band_eV": 1.55, "hole_mass_mₑ": 1.5, "hole_masses_by_direction_mₑ": {"in the ab plane": 45, "along c": 0.51}, "hole_density_of_states_mass_mₑ": 6.0, "effective_density_of_valence_states_at_300_K_per_cm3": 3.7e+20, "valence_top_at": "M", "distance_to_the_next_valence_band_eV": 0.36}, "structure": {"cell": {"a": 8.215, "c": 5.939}, "sites": [["Ge", "6c", 0.0823, 0.5115, 0], ["Ge", "6c", 0.0859, 0.8326, 0.2963], ["N", "2a", 0, 0, 0.2971], ["N", "2b", "1/3", "2/3", 0.9391], ["N", "6c", 0.0032, 0.6835, 0.0427], ["N", "6c", 0.0447, 0.3885, 0.2722]], "relaxed_in": "r²SCAN", "starting_structure": "a calculated one from the Materials Project"}, "ground_state": {"method": "r²SCAN", "program": "dft", "energy_above_hull_meV_per_atom": 0, "magnetic_order": "none"}, "run_times": {"this_property": ["r²SCAN single point with band energies, 6 runs (28 atoms, 36 k-points): from 11 s (bands at 26 k-points) to 1.8 min (bands at 320 k-points) on 16 vCPUs (AMD EPYC), summing to 6.0 min.", "r²SCAN single point with band energies (28 atoms, 36 k-points, bands at 1 k-point): 14 s on 4 vCPUs (AMD EPYC).", "BoltzTraP2, band interpolation and Boltzmann transport (28 atoms, 3 bands, 378 irreducible k-points): 12 s on 4 vCPUs (AMD EPYC).", "Together these used 98 vCPU-minutes."]}}